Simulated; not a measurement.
{"formula": "Ba2AlNbO6", "space_group": "Fm-3m", "property": "electronic permittivity and Born charges", "method": {"name": "HSE06 perturbation theory, with the ions held, on the structure from r²SCAN", "program": "dft", "known_error": "In our tests of HSE06 on 19 crystals without moments, the electronic permittivity was typically 2% from the measured one, and at worst 35% too low."}, "notes": ["The indices and the reflectance, at normal incidence, hold well below the gap and above the vibrations, and the polarisability is by Clausius and Mossotti's relation.", "Tensors have x along a and y in the plane of a and b, and a Born tensor is that of the atom at its site's listed position, with a row for each direction of the field.", "The structure's stability wasn't tested in HSE06.", "The remaining notes are on the crystal's structure and ground state.", "In a wide-gap oxide of Ti, V, Nb, Ta, Mo or W, the gap in r²SCAN is typically 0 to 15% below the measured edge of absorption, by our tests."], "values": {"electronic_permittivity": 4.33, "refractive_index": 2.08, "principal_refractive_indices": [2.081, 2.081, 2.081], "birefringence": 0.0, "reflectance_below_the_gap": 0.123, "electronic_polarisability_Å3_per_formula_unit": 15.9, "electronic_permittivity_tensor": [[4.33, 0, 0], [0, 4.33, 0], [0, 0, 4.33]], "born_charges_e": [{"site": "Ba", "mean": 2.78}, {"site": "Al", "mean": 4.21}, {"site": "Nb", "mean": 6.25}, {"site": "O", "mean": -2.67, "tensor": [[-3.9, 0, 0], [0, -2.05, 0], [0, 0, -2.05]]}]}, "structure": {"cell": {"a": 7.976}, "sites": [["Ba", "8c", 0.25, 0.25, 0.25], ["Al", "4a", 0, 0, 0], ["Nb", "4b", 0.5, 0.5, 0.5], ["O", "24e", 0.2476, 0, 0]], "relaxed_in": "r²SCAN", "starting_structure": "a calculated one from the Alexandria database"}, "ground_state": {"method": "r²SCAN", "program": "dft", "energy_above_hull_meV_per_atom": 10, "magnetic_order": "none"}, "run_times": {"this_property": ["HSE06 single point (10 atoms, 3×3×3 k-mesh): 6 s on 16 vCPUs (Intel Xeon).", "HSE06 DFPT permittivity and Born charges with their ground state (10 atoms, 3×3×3 k-mesh, further k-points of its own for the field's response): 16 s on 16 vCPUs (AMD EPYC).", "Together these used 5.9 vCPU-minutes."]}}